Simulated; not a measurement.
{"formula": "MgGa2S4", "space_group": "C2/c", "property": "relaxed structure and ground state", "method": {"name": "B3LYP", "program": "dft", "in_general": "The crystal is relaxed with density functional theory in a plane-wave PAW code, using B3LYP, a hybrid functional that was fitted to molecules, with a fifth of exact exchange, with spin. DFT starts from a learned potential's guess (PET-MAD or PET-OMat) where that lies near the starting structure, and from the starting structure too where the guess goes far. A few collinear magnetic orders are tried wherever a moment survives, and the relaxation keeps the starting symmetry unless such an order lowers it. All this is at 0 K, for perfectly ordered crystals, without zero-point energy, spin–orbit coupling, a Hubbard U or long-range dispersion forces. Here r²SCAN relaxes each crystal first and searches its magnetic orders. B3LYP then relaxes it again on a coarser k-mesh, and its energy is corrected to the usual mesh by the change that r²SCAN shows between the two. In HSE06, where we tested it, that leaves an error of about 2 meV per atom in an insulator, and up to 20 in a metal. Where both functionals give a crystal no moments and a gap of over 0.15 eV, and r²SCAN shows that the coarser mesh displaces its structure, that is corrected in the same way."}, "structure": {"cell": {"a": 13.124, "b": 22.979, "c": 6.508, "beta": 108.2}, "sites": [["Mg", "4e", 0, 0.0447, 0.25], ["Mg", "4e", 0, 0.22, 0.25], ["Mg", "4e", 0, 0.8709, 0.25], ["Ga", "8f", 0.1869, 0.2994, 0.8553], ["Ga", "8f", 0.2149, 0.3741, 0.3884], ["Ga", "8f", 0.22, 0.4596, 0.8903], ["S", "8f", 0.103, 0.044, 0.98], ["S", "8f", 0.1053, 0.1338, 0.4807], ["S", "8f", 0.1181, 0.3038, 0.4925], ["S", "8f", 0.1292, 0.2179, 0.9987], ["S", "8f", 0.1366, 0.3823, 0.0093], ["S", "8f", 0.1464, 0.4593, 0.5095]], "relaxed_in": "B3LYP", "starting_structure": "a calculated one from the Materials Project", "before_relaxation": {"space_group": "C2/c", "cell": {"a": 12.826, "b": 22.622, "c": 6.414, "beta": 108.61}, "sites": [["Mg", "4e", 0, 0.0444, 0.25], ["Mg", "4e", 0, 0.2186, 0.25], ["Mg", "4e", 0, 0.8706, 0.25], ["Ga", "8f", 0.1857, 0.2995, 0.855], ["Ga", "8f", 0.2096, 0.3751, 0.3837], ["Ga", "8f", 0.2137, 0.4597, 0.8844], ["S", "8f", 0.1067, 0.0437, 0.9813], ["S", "8f", 0.1083, 0.1322, 0.481], ["S", "8f", 0.1168, 0.3023, 0.4896], ["S", "8f", 0.1277, 0.2167, 0.9953], ["S", "8f", 0.1288, 0.3819, 0.0024], ["S", "8f", 0.1364, 0.4594, 0.5014]]}}, "values": {"volume_Å3_per_atom": 22.2, "density_g_per_cm3": 3.12, "formation_energy_eV_per_atom": -1.086, "band_gap_eV": 3.3, "least_direct_gap_eV": 3.3, "magnetic_order": "none"}, "notes_on_the_results": {"notes": ["Relaxed MgGa₂S₄: space group C2/c, 42 atoms in the primitive cell, 22.20 Å³ per atom, 3.12 g/cm³", "Neighbours: Mg1 has 6 S (2 at 2.53, 2 at 2.64 and 2 at 2.66 Å) [MgS₆ octahedron, angles 79 to 101°]. Mg2 and Mg3 have 6 S at 2.55 to 2.82 Å [MgS₆ octahedron, uneven bonds, angles 81 to 98°]. Ga1, Ga2 and Ga3 have 4 S at 2.21 to 2.39 Å [GaS₄ tetrahedron, angles 97 to 118°]. S1 and S2 have 1 Ga at 2.21 to 2.25 Å and 3 Mg at 2.53 to 2.66 Å. S3 has 2 Ga at 2.25 and 2.28 Å (105° apart) and 1 Mg at 2.66 Å. S4 has 2 Ga at 2.32 and 2.34 Å (83° apart) and 2 Mg at 2.70 and 2.82 Å. S5 and S6 have 3 Ga at 2.34 to 2.39 Å. The shortest Ga–Ga distance is 3.08 Å and Mg–Mg 3.79 Å.", "Formation energy: −1.086 eV per atom, from hcp Mg (space group P6_3/mmc), α-Ga (space group Cmce) and orthorhombic S₈ (space group Fddd).", "Magnetism: no moments.", "r²SCAN had relaxed the crystal to 21.06 Å³ per atom.", "Band gap (B3LYP): 3.30 eV, direct, at Γ. On this structure r²SCAN's gap is 2.45 eV, and direct."]}, "run_times": {"this_calculation": ["The learned potential PET-MAD, first guess at the structure, which DFT may not use (42 atoms): 14 s on 4 vCPUs (AMD EPYC).", "r²SCAN single point, 3 runs (42 atoms): from 16 s to 18 s (both of those: 45 k-points) on 16 vCPUs (AMD EPYC), summing to 52 s.", "r²SCAN single point (42 atoms, 9 k-points): 20 s on 4 vCPUs (Intel Xeon).", "r²SCAN relaxation (42 atoms, 12 k-points, 5 steps): 14 s on 16 vCPUs (AMD EPYC).", "B3LYP relaxation (42 atoms, 9 k-points, 6 steps): 91 s on 32 vCPUs (AMD EPYC).", "r²SCAN single point with band energies, 2 runs (42 atoms, 12 k-points): 13 s (bands at 6 k-points) and 34 s (bands at 58 k-points) on 16 vCPUs (AMD EPYC).", "B3LYP single point with band energies (42 atoms, 9 k-points, bands at 2 k-points): 57 s on 32 vCPUs (AMD EPYC).", "Together these used 1.9 vCPU-hours."]}}